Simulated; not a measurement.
{"formula": "SrAgSeF", "space_group": "P4/nmm", "property": "electronic permittivity and Born charges", "method": {"name": "HSE06 perturbation theory, with the ions held, on the structure from r²SCAN", "program": "dft", "known_error": "In our tests of HSE06 on 19 crystals without moments, the electronic permittivity was typically 2% from the measured one, and at worst 35% too low."}, "notes": ["The indices and the reflectance, at normal incidence, hold well below the gap and above the vibrations, and the polarisability is by Clausius and Mossotti's relation. A single permittivity is a mean over directions, and the single index and the reflectance follow from the mean electronic permittivity. The principal indices are listed lowest first, and the birefringence is their spread.", "Tensors have x along a and y in the plane of a and b, and a Born tensor is that of the atom at its site's listed position, with a row for each direction of the field.", "The structure's stability wasn't tested in HSE06.", "The remaining notes are on the crystal's structure and ground state.", "r²SCAN puts Cu's and Ag's filled d levels too high, so such a compound's gap is typically 0.6 to 1.1 eV too narrow, and can close."], "values": {"electronic_permittivity": 4.93, "refractive_index": 2.22, "principal_refractive_indices": [2.053, 2.299, 2.299], "birefringence": 0.246, "reflectance_below_the_gap": 0.144, "electronic_polarisability_Å3_per_formula_unit": 10.9, "electronic_permittivity_tensor": [[5.28, 0, 0], [0, 5.28, 0], [0, 0, 4.21]], "born_charges_e": [{"site": "Ag", "mean": 0.98, "tensor": [[1.15, 0, 0], [0, 1.15, 0], [0, 0, 0.64]]}, {"site": "Sr", "mean": 2.85, "tensor": [[2.67, 0, 0], [0, 2.67, 0], [0, 0, 3.21]]}, {"site": "Se", "mean": -2.12, "tensor": [[-2.42, 0, 0], [0, -2.42, 0], [0, 0, -1.51]]}, {"site": "F", "mean": -1.71, "tensor": [[-1.4, 0, 0], [0, -1.4, 0], [0, 0, -2.34]]}]}, "structure": {"origin_choice": 2, "cell": {"a": 4.159, "c": 9.329}, "sites": [["Ag", "2a", 0.75, 0.25, 0], ["Sr", "2c", 0.25, 0.25, 0.3523], ["Se", "2c", 0.25, 0.25, 0.8025], ["F", "2b", 0.75, 0.25, 0.5]], "relaxed_in": "r²SCAN", "starting_structure": "a calculated one, made by putting other elements into a structure from the Materials Project or the Crystallography Open Database and relaxing it with the learned potential PET-OMat"}, "ground_state": {"method": "r²SCAN", "program": "dft", "energy_above_hull_meV_per_atom": 0, "magnetic_order": "none"}, "run_times": {"this_property": ["HSE06 single point (8 atoms, 32 k-points): 9 s on 16 vCPUs (AMD EPYC).", "HSE06 DFPT permittivity and Born charges with their ground state (8 atoms, 32 k-points, 128-point k-mesh for the field's response in a reduced basis, 600-point k-mesh for the sum of the electric susceptibility, 18-point k-mesh for the exact exchange in that response): 8.3 min on 32 vCPUs (AMD EPYC).", "Together these used 4.5 vCPU-hours."]}}